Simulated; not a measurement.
{"material": "amorphous AlBO₃ on InAs", "family": "amorphous insulators on silicon, germanium and other cubic channels", "design": {"channel": "InAs", "host": "B", "guest": "Al", "share": 0.5, "nitrogen": 0}, "what": "one cell of amorphous AlBO₃", "formula": "Al26B26O78", "method": "Quenched from the melt with the learned potential PET-MAD, which also gave the vibrations, and relaxed with its cell in r²SCAN (our DFT code). The gap with vibrations is from one snapshot, so its difference from the gap at rest is noisy. A gap is at Γ. It passes over one filled level for every 20 anions, and up to as many empty ones that are spread over fewer than ten atoms. The optical permittivity is from r²SCAN in VASP.", "check_against_measurements": {"summary": "This method failed its check, against internal photoemission from one group on 12 channels and photoemission from seven groups on silicon. Between channels, a change in the insulator's conduction edge over the channel's valence edge was 0.68 eV off (root mean square), where 0.5 was allowed and predicting no change gives 0.70. A change of insulator was 0.69 eV off for electrons, against 0.64, and 0.87 for holes, against 0.92. Without silica, both were about twice as far off as predicting no change. Against internal photoemission, the conduction edges of insulators other than silica lay 0.5 eV too low on silicon, on average, and 0.5 eV too high on germanium. Barriers for holes were 0.7 eV too high on average, and Al₂O₃'s and HfO₂'s on silicon 0.9 to 2.3 eV too high. Nine of the alloy channels weren't compared, SiGe among them. The channel's gap, which the barrier for electrons subtracts, is unchecked, as are the density, the permittivity and the bonds.", "properties": {}}, "caveats": ["By our own rule, a cell is partly crystallised if its cations' strongest Bragg peak is over half a perfect crystal's. Glassy ones have 0.15 to 0.4 of it, and some lie between.", "The hybrid's gaps of these glasses can miss those of real films by about 2 eV either way. Silica's is 9.9 eV against a measured 8.9 (Afanas'ev and Stesmans, 2000)."], "quench_ps": 14.7, "partly_crystallised": false, "density_g_cm3": 2.352, "optical_permittivity_zz": 2.392, "gap_ev": {"r2scan": 5.184, "hse06": 6.319, "dielectric_dependent_pbe0": 8.767, "dielectric_dependent_pbe0_with_vibrations": 8.455}, "cations": {"Al": {"anions_around": 4.577, "median_bond_angstrom": 1.817}, "B": {"anions_around": 3.038, "median_bond_angstrom": 1.371}}, "largest_force_left_ev_angstrom": 0.057, "structure_from_learned_potential": {"lattice_angstrom": [[11.684, 0.0, 0.0], [0.0, 11.684, 0.0], [0.0, 0.0, 11.684]], "sites_fractional": [["O", 0.1628, 0.8443, 0.9755], ["O", 0.2677, 0.6147, 0.9626], ["Al", 0.5375, 0.0952, 0.8121], ["O", 0.6555, 0.5012, 0.4657], ["O", 0.1857, 0.2365, 0.2898], ["B", 0.1142, 0.4979, 0.5906], ["O", 0.1656, 0.0125, 0.6044], ["O", 0.5712, 0.4367, 0.8871], ["O", 0.2996, 0.3092, 0.1418], ["Al", 0.4946, 0.3717, 0.777], ["O", 0.8905, 0.3635, 0.3048], ["Al", 0.7731, 0.1127, 0.2052], ["O", 0.9775, 0.0305, 0.535], ["Al", 0.8816, 0.4239, 0.1662], ["O", 0.6739, 0.1834, 0.5308], ["Al", 0.9735, 0.1903, 0.0106], ["O", 0.0428, 0.1632, 0.6761], ["B", 0.0648, 0.0708, 0.6087], ["Al", 0.5615, 0.0785, 0.1168], ["O", 0.2579, 0.2605, 0.7344], ["Al", 0.9217, 0.2041, 0.7744], ["Al", 0.3636, 0.5543, 0.2672], ["Al", 0.9702, 0.0189, 0.1656], ["Al", 0.9085, 0.4911, 0.7274], ["O", 0.7338, 0.452, 0.1493], ["O", 0.8363, 0.9686, 0.2182], ["Al", 0.0379, 0.4567, 0.9791], ["O", 0.4648, 0.6932, 0.2101], ["O", 0.4727, 0.1791, 0.0715], ["B", 0.2209, 0.5814, 0.0728], ["Al", 0.412, 0.8331, 0.1808], ["O", 0.3494, 0.8553, 0.526], ["O", 0.5498, 0.8336, 0.4967], ["O", 0.6241, 0.6247, 0.1033], ["O", 0.0045, 0.754, 0.8775], ["O", 0.1626, 0.544, 0.4922], ["O", 0.1509, 0.4934, 0.0728], ["O", 0.9441, 0.5574, 0.1337], ["B", 0.259, 0.6077, 0.4854], ["Al", 0.2033, 0.7381, 0.2819], ["B", 0.6803, 0.4704, 0.8868], ["B", 0.5853, 0.5447, 0.384], ["O", 0.9281, 0.8492, 0.6135], ["B", 0.2559, 0.3187, 0.2562], ["O", 0.3928, 0.8222, 0.9978], ["B", 0.3272, 0.21, 0.8146], ["B", 0.5738, 0.6456, 0.2043], ["O", 0.3252, 0.6304, 0.5748], ["O", 0.822, 0.7626, 0.2212], ["O", 0.2648, 0.0697, 0.1291], ["O", 0.2889, 0.1573, 0.9078], ["O", 0.5659, 0.061, 0.6704], ["O", 0.4153, 0.4809, 0.1449], ["O", 0.172, 0.4077, 0.647], ["Al", 0.6088, 0.1821, 0.3797], ["B", 0.0505, 0.7984, 0.9749], ["O", 0.7523, 0.4426, 0.7936], ["O", 0.851, 0.2714, 0.4862], ["O", 0.3632, 0.3839, 0.972], ["O", 0.1547, 0.8305, 0.4147], ["O", 0.0438, 0.2105, 0.879], ["O", 0.5068, 0.9352, 0.1014], ["B", 0.7931, 0.8625, 0.2656], ["O", 0.8698, 0.658, 0.7495], ["B", 0.8353, 0.289, 0.37], ["Al", 0.2284, 0.948, 0.4877], ["B", 0.4412, 0.8516, 0.4539], ["O", 0.6269, 0.6166, 0.3041], ["B", 0.3677, 0.3974, 0.0867], ["B", 0.9451, 0.66, 0.8407], ["O", 0.7977, 0.6442, 0.518], ["Al", 0.5915, 0.9431, 0.3696], ["O", 0.2892, 0.6478, 0.3737], ["O", 0.3602, 0.3569, 0.5666], ["O", 0.2796, 0.0403, 0.3895], ["O", 0.4988, 0.2733, 0.3729], ["O", 0.2967, 0.408, 0.3218], ["O", 0.9583, 0.3475, 0.0502], ["O", 0.5057, 0.7615, 0.6817], ["O", 0.7041, 0.1089, 0.0651], ["B", 0.4645, 0.9139, 0.9865], ["O", 0.5561, 0.054, 0.4654], ["Al", 0.3292, 0.1807, 0.0492], ["Al", 0.9441, 0.6973, 0.1756], ["Al", 0.826, 0.7438, 0.6276], ["B", 0.5872, 0.8023, 0.6138], ["O", 0.6965, 0.815, 0.6391], ["O", 0.5982, 0.382, 0.6673], ["O", 0.49, 0.9803, 0.8983], ["O", 0.2622, 0.8496, 0.1929], ["O", 0.9508, 0.867, 0.4143], ["Al", 0.3619, 0.7499, 0.6524], ["B", 0.9512, 0.9174, 0.526], ["O", 0.6155, 0.0674, 0.2606], ["Al", 0.2804, 0.7642, 0.9138], ["O", 0.3566, 0.4411, 0.7541], ["O", 0.2822, 0.7682, 0.7712], ["Al", 0.1681, 0.9532, 0.0984], ["O", 0.0939, 0.9905, 0.2412], ["O", 0.0446, 0.0365, 0.0367], ["O", 0.4719, 0.5107, 0.3808], ["Al", 0.2791, 0.4718, 0.885], ["B", 0.5984, 0.0949, 0.5689], ["O", 0.9089, 0.1564, 0.1536], ["Al", 0.4093, 0.3729, 0.4286], ["O", 0.0479, 0.7317, 0.2883], ["O", 0.9568, 0.351, 0.7496], ["B", 0.7488, 0.5431, 0.5231], ["O", 0.1431, 0.4153, 0.871], ["O", 0.9996, 0.7995, 0.0779], ["B", 0.6969, 0.5343, 0.0789], ["O", 0.4465, 0.2216, 0.7943], ["B", 0.7344, 0.1443, 0.951], ["O", 0.0151, 0.5353, 0.6293], ["B", 0.7868, 0.2147, 0.568], ["O", 0.7334, 0.5342, 0.9662], ["Al", 0.1064, 0.3027, 0.768], ["O", 0.8094, 0.1883, 0.6753], ["O", 0.7844, 0.465, 0.6105], ["B", 0.0443, 0.8142, 0.3762], ["Al", 0.2079, 0.0897, 0.2751], ["O", 0.25, 0.6325, 0.1739], ["O", 0.7145, 0.8741, 0.3474], ["O", 0.7502, 0.2149, 0.3185], ["B", 0.2921, 0.3727, 0.6602], ["O", 0.4518, 0.8812, 0.3369], ["O", 0.6518, 0.1573, 0.876], ["O", 0.9653, 0.5506, 0.8784], ["O", 0.8459, 0.1623, 0.9204], ["B", 0.7019, 0.4219, 0.687]]}, "structure_after_r2scan": {"lattice_angstrom": [[12.053, 0.044, 0.051], [0.044, 11.34, 0.093], [0.051, 0.093, 11.521]], "sites_fractional": [["O", 0.1597, 0.8442, 0.9771], ["O", 0.2644, 0.6159, 0.9609], ["Al", 0.5402, 0.1035, 0.8139], ["O", 0.6556, 0.5043, 0.4664], ["O", 0.1829, 0.2445, 0.2926], ["B", 0.1103, 0.5007, 0.5868], ["O", 0.1727, 0.009, 0.6136], ["O", 0.5667, 0.4472, 0.8897], ["O", 0.3047, 0.3093, 0.1454], ["Al", 0.4893, 0.3839, 0.7795], ["O", 0.8954, 0.3587, 0.3018], ["Al", 0.7722, 0.1051, 0.202], ["O", 0.0008, 0.0286, 0.5224], ["Al", 0.8829, 0.4218, 0.1624], ["O", 0.6776, 0.189, 0.5346], ["Al", 0.971, 0.1852, 0.007], ["O", 0.0482, 0.1684, 0.6672], ["B", 0.0762, 0.0714, 0.6063], ["Al", 0.5641, 0.0795, 0.1143], ["O", 0.2577, 0.2613, 0.7362], ["Al", 0.9248, 0.1992, 0.7695], ["Al", 0.3708, 0.5558, 0.2661], ["Al", 0.9689, 0.011, 0.167], ["Al", 0.9065, 0.4939, 0.7239], ["O", 0.7413, 0.4646, 0.1608], ["O", 0.8381, 0.9586, 0.2214], ["Al", 0.0356, 0.4625, 0.9844], ["O", 0.4615, 0.6942, 0.208], ["O", 0.4709, 0.1781, 0.07], ["B", 0.2209, 0.58, 0.0732], ["Al", 0.4067, 0.8384, 0.1815], ["O", 0.3508, 0.8525, 0.5256], ["O", 0.5452, 0.8267, 0.4958], ["O", 0.6227, 0.6325, 0.1023], ["O", 0.0027, 0.7621, 0.8749], ["O", 0.157, 0.5489, 0.4857], ["O", 0.1513, 0.4917, 0.0747], ["O", 0.9529, 0.5537, 0.1209], ["B", 0.2557, 0.6055, 0.4845], ["Al", 0.2054, 0.7351, 0.2835], ["B", 0.6748, 0.4732, 0.8895], ["B", 0.5847, 0.5491, 0.386], ["O", 0.9034, 0.8712, 0.616], ["B", 0.2589, 0.3216, 0.2594], ["O", 0.385, 0.8303, 0.9988], ["B", 0.3289, 0.2092, 0.8143], ["B", 0.5705, 0.6521, 0.2037], ["O", 0.3142, 0.6225, 0.5794], ["O", 0.8305, 0.7465, 0.2307], ["O", 0.2588, 0.0734, 0.1313], ["O", 0.2935, 0.1502, 0.9081], ["O", 0.5692, 0.0617, 0.6732], ["O", 0.424, 0.4798, 0.1438], ["O", 0.1703, 0.4109, 0.6461], ["Al", 0.616, 0.1828, 0.379], ["B", 0.0487, 0.8038, 0.9736], ["O", 0.7459, 0.4406, 0.7973], ["O", 0.8541, 0.2644, 0.4843], ["O", 0.3611, 0.3845, 0.9709], ["O", 0.1547, 0.8253, 0.4199], ["O", 0.0412, 0.2016, 0.8736], ["O", 0.5061, 0.9342, 0.1013], ["B", 0.7949, 0.8497, 0.2691], ["O", 0.8693, 0.6646, 0.7472], ["B", 0.8385, 0.2836, 0.3672], ["Al", 0.2286, 0.9443, 0.4918], ["B", 0.4403, 0.8503, 0.4528], ["O", 0.6222, 0.6271, 0.3056], ["B", 0.3731, 0.3973, 0.0871], ["B", 0.9446, 0.6663, 0.8374], ["O", 0.7955, 0.6497, 0.5159], ["Al", 0.5936, 0.9354, 0.369], ["O", 0.2946, 0.6483, 0.375], ["O", 0.3568, 0.3561, 0.5663], ["O", 0.275, 0.0402, 0.3903], ["O", 0.5052, 0.2725, 0.3746], ["O", 0.3048, 0.4095, 0.3249], ["O", 0.9572, 0.344, 0.0465], ["O", 0.5007, 0.7397, 0.6788], ["O", 0.7033, 0.1072, 0.0613], ["B", 0.464, 0.9161, 0.986], ["O", 0.5711, 0.0509, 0.4666], ["Al", 0.3309, 0.1807, 0.0499], ["Al", 0.952, 0.6933, 0.1765], ["Al", 0.8154, 0.7521, 0.6268], ["B", 0.5796, 0.7908, 0.6147], ["O", 0.6836, 0.8098, 0.6438], ["O", 0.5942, 0.3915, 0.6702], ["O", 0.496, 0.9809, 0.896], ["O", 0.2609, 0.8517, 0.1953], ["O", 0.955, 0.8548, 0.4199], ["Al", 0.3603, 0.7425, 0.6524], ["B", 0.9527, 0.9206, 0.5244], ["O", 0.6194, 0.0648, 0.2579], ["Al", 0.278, 0.7697, 0.9138], ["O", 0.3508, 0.4473, 0.7538], ["O", 0.2838, 0.777, 0.7696], ["Al", 0.1661, 0.9556, 0.0999], ["O", 0.0909, 0.9907, 0.2445], ["O", 0.0447, 0.0363, 0.038], ["O", 0.4757, 0.5128, 0.3833], ["Al", 0.2711, 0.4701, 0.8851], ["B", 0.6057, 0.0955, 0.5717], ["O", 0.9034, 0.1498, 0.1502], ["Al", 0.4144, 0.3716, 0.431], ["O", 0.0549, 0.7268, 0.2876], ["O", 0.9545, 0.3509, 0.747], ["B", 0.7466, 0.5465, 0.5222], ["O", 0.1384, 0.4138, 0.8733], ["O", 0.9967, 0.8051, 0.0781], ["B", 0.6985, 0.5416, 0.0839], ["O", 0.4447, 0.2277, 0.7947], ["B", 0.7355, 0.1459, 0.9458], ["O", 0.0122, 0.5381, 0.6241], ["B", 0.7904, 0.2083, 0.5677], ["O", 0.7312, 0.5329, 0.9694], ["Al", 0.1037, 0.3014, 0.7651], ["O", 0.8174, 0.1713, 0.6726], ["O", 0.7808, 0.4656, 0.6119], ["B", 0.0488, 0.8073, 0.38], ["Al", 0.2004, 0.0927, 0.2783], ["O", 0.2538, 0.6291, 0.1742], ["O", 0.7122, 0.8624, 0.3457], ["O", 0.7531, 0.2119, 0.3166], ["B", 0.289, 0.3739, 0.6601], ["O", 0.4525, 0.8854, 0.3355], ["O", 0.6539, 0.1675, 0.8725], ["O", 0.9649, 0.5535, 0.8754], ["O", 0.845, 0.1589, 0.9167], ["B", 0.6971, 0.4249, 0.6901]]}, "run_times": ["r²SCAN and HSE06 on the channel's crystal in our DFT code (8 atoms): 52 s on 16 vCPUs (AMD EPYC).", "melt, quench and vibrations of the glass with PET-MAD, 6 runs (130 atoms): 977 to 2,703 s each on 4 vCPUs (AMD EPYC, Intel Xeon).", "r²SCAN relaxation of the glass in our DFT code, 6 runs (130 atoms): 220 to 573 s each on 16 vCPUs (AMD EPYC, Intel Xeon).", "levels of the glass in our DFT code, once with HSE06 and twice with dielectric-dependent PBE0, 6 runs (130 atoms): 246 to 554 s each on 16 vCPUs (AMD EPYC, Intel Xeon).", "melt and quench of the insulator on the channel with PET-MAD, 10 runs (290 atoms): 828 to 1,614 s each on 16 vCPUs (AMD EPYC, Intel Xeon).", "r²SCAN relaxation of the stack in our DFT code, 10 runs (290 atoms): 211 to 567 s each on 16 vCPUs (AMD EPYC, Intel Xeon)."]}